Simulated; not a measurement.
{"formula": "Al(OH)2Cl·2H2O", "space_group": "C2/c", "property": "electronic permittivity and Born charges", "method": {"name": "HSE06 perturbation theory, with the ions held, on the structure from r²SCAN+rVV10", "program": "dft", "known_error": "In our tests of HSE06 on 19 crystals without moments, the electronic permittivity was typically 2% from the measured one, and at worst 35% too low, but no tested crystal was molecular or hydrogen-bonded."}, "notes": ["The indices and the reflectance, at normal incidence, hold well below the gap and above the vibrations, and the polarisability is by Clausius and Mossotti's relation. A single permittivity is a mean over directions, and the single index and the reflectance follow from the mean electronic permittivity. The principal indices are listed lowest first, and the birefringence is their spread.", "Tensors have x along a and y in the plane of a and b, and a Born tensor is that of the atom at its site's listed position, with a row for each direction of the field. An element's sites are numbered in the structure's order.", "The structure's stability wasn't tested in HSE06.", "The remaining notes are on the crystal's structure and ground state.", "The gap in r²SCAN+rVV10 is typically 20 to 30% too narrow, by our tests."], "structure": {"cell": {"a": 8.731, "b": 13.146, "c": 5.123, "beta": 124.44}, "sites": [["Al", "4e", 0, 0.0506, 0.25], ["O", "8f", 0.1399, 0.0399, 0.6851], ["O", "8f", 0.1503, 0.1642, 0.2705], ["H", "8f", 0.0906, 0.2166, 0.1055], ["H", "8f", 0.2492, 0.0769, 0.8429], ["H", "8f", 0.268, 0.1502, 0.2961], ["Cl", "4e", 0, 0.6648, 0.25]], "relaxed_in": "r²SCAN+rVV10", "starting_structure": "a measured one from the Crystallography Open Database"}, "values": {"electronic_permittivity": 2.26, "refractive_index": 1.5, "principal_refractive_indices": [1.489, 1.494, 1.532], "birefringence": 0.043, "reflectance_below_the_gap": 0.041, "electronic_polarisability_Å3_per_formula_unit": 8.58, "electronic_permittivity_tensor": [[2.33, 0, 0.04], [0, 2.22, 0], [0.04, 0, 2.25]], "born_charges_e": [{"site": "Al", "mean": 2.88, "tensor": [[2.87, 0, -0.22], [0, 2.91, 0], [-0.34, 0, 2.86]]}, {"site": "O1", "mean": -1.42, "tensor": [[-1.32, -0.24, 0], [-0.26, -1.32, -0.07], [0.01, -0.06, -1.62]]}, {"site": "O2", "mean": -1.14, "tensor": [[-1.31, -0.15, -0.05], [-0.18, -1.19, 0.16], [-0.01, 0.19, -0.91]]}, {"site": "H1", "mean": 0.59, "tensor": [[0.3, 0.01, -0.01], [-0.01, 0.75, -0.39], [0, -0.39, 0.71]]}, {"site": "H2", "mean": 0.53, "tensor": [[0.45, 0.14, 0.19], [0.14, 0.49, 0.24], [0.19, 0.23, 0.65]]}, {"site": "H3", "mean": 0.59, "tensor": [[1.12, -0.02, 0.03], [0.07, 0.34, 0.06], [0.04, 0.05, 0.33]]}, {"site": "Cl", "mean": -1.19, "tensor": [[-1.35, 0, -0.09], [0, -1.04, 0], [-0.12, 0, -1.17]]}]}, "ground_state": {"method": "r²SCAN+rVV10", "program": "dft", "energy_above_hull_meV_per_atom": 8, "magnetic_order": "none"}, "run_times": {"this_property": ["HSE06 single point (24 atoms, 12 k-points): 8 s on 16 vCPUs (AMD EPYC).", "HSE06 DFPT permittivity and Born charges with their ground state (24 atoms, 12 k-points, further k-points of its own for the field's response): 48 s on 16 vCPUs (AMD EPYC).", "Together these used 15 vCPU-minutes."]}}